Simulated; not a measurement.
{"formula": "(HCl)2(Br2)", "space_group": "P-1", "property": "refractive index and optical absorption", "method": {"name": "r²SCAN+rVV10 by independent particles, moved to HSE06's gap, without excitons, local fields, phonons or spin–orbit coupling", "program": "dft", "known_error": "In our tests on three crystals of molecules or rare-gas atoms the refractive index was 6 to 9% too high, partly because their relaxed cells are denser than the measured ones."}, "notes": ["Local fields, which are strong in a molecule or a molecular ion, would lower the index most along its bonds, and can halve the birefringence.", "The onsets rest on HSE06's gap, which is too narrow in such crystals, and leave out excitons, which lower a real edge and so take back much of that error, or reverse it. In our two tests, that gap lay 0.3 and 0.4 eV above the measured edge of absorption.", "Coordinates of k are in the reciprocal axes of the conventional cell.", "The remaining notes are on the crystal's structure and ground state.", "In a crystal of molecules, the gap in r²SCAN+rVV10 was typically 35 to 45% narrower than by G₀W₀ in our tests."], "caution": "Some of these results are doubtful; see the notes after them.", "values": {"refractive_index_at_long_wavelengths": 1.84, "electronic_permittivity": 3.45, "refractive_index_at_589_nm": 1.89, "refractive_index_at_589_nm_by_polarisation": {"at 38° from a": 1.58, "at 35° from c": 1.74, "at 41° from b": 2.37}, "birefringence_at_long_wavelengths": 0.668, "birefringence_at_589_nm": 0.789, "abbe_number": 19, "onset_of_direct_absorption_at_1_per_μm_eV": 3.79, "onset_above_band_gap_eV": 0.21, "onset_of_direct_absorption_at_10_per_μm_eV": 4.57, "direct_absorption_at_589_nm_per_μm": 0, "efficiency_of_an_ideal_solar_cell_0.5_μm_thick_by_direct_absorption_percent": 0.3}, "structure": {"cell": {"a": 3.933, "b": 5.735, "c": 6.528, "alpha": 110.66, "beta": 94.87, "gamma": 90.13}, "sites": [["H", "2i", 0.308, 0.2434, 0.0484], ["Br", "2i", 0.4064, 0.698, 0.6], ["Cl", "2i", 0.1509, 0.2029, 0.8543]], "relaxed_in": "r²SCAN+rVV10", "starting_structure": "a calculated one from the Alexandria database"}, "ground_state": {"method": "r²SCAN+rVV10", "program": "dft", "energy_above_hull_meV_per_atom": 22, "magnetic_order": "none"}, "notes_on_the_results": {"notes": ["Every transition is moved up by 1.01 eV, which makes the least direct gap 3.69 eV, as in HSE06. The band gap in HSE06 is 3.59 eV, and without phonons nothing is absorbed between the two.", "The transition across r²SCAN+rVV10's least direct gap, at a point near k = (0.43, 0.56, −0.29), is weak: its Kane energy 2|p|²/m is 0.01 eV, as a mean over polarisations. The first transition at that point whose mean Kane energy is 1 eV or more lies 0.97 eV higher.", "Some polarisation reaches 1 per μm at 3.73 eV, and each has done so by 4.68 eV. But they don't all reach it at once until 7.10 eV.", "Up to 11 eV, the mean ε₂, smoothed by 0.1 eV, has peaks of 11 at 4.7 eV, 5.2 at 8.2 eV and 4.0 at 10.7 eV.", "The mean indices, the absorption, its onsets and the efficiency are from n and k averaged over the three principal polarisations, whose permittivities are the eigenvalues of the complex tensor. The electronic permittivity is the mean of those eigenvalues in the static limit, and so needn't be the mean index squared.", "Spin–orbit coupling, which is left out, narrows the band gap by 0.07 eV, and may move the onsets by as much.", "The remaining notes are on the crystal's structure and ground state.", "The crystal's relaxation moved far from the starting structure."]}, "run_times": {"this_property": ["HSE06 single point with band energies (6 atoms, 72 k-points, bands at 10 k-points): 8 s on 16 vCPUs (Intel Xeon).", "r²SCAN+rVV10 single point with independent-particle optics (6 atoms, 128 k-points, 42 bands, k·p interpolation between the k-points): 28 s on 4 vCPUs (Intel Xeon).", "r²SCAN+rVV10 single point with independent-particle optics (6 atoms, 128 k-points, 1 k-point for the optics, 13 empty bands): 18 s on 4 vCPUs (Intel Xeon).", "Together these used 5.2 vCPU-minutes."]}}